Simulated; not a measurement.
{"formula": "Ag2Pd(SO4)2", "space_group": "P-1", "property": "band gap under pressure", "method": {"name": "r²SCAN, from cells of slightly less and more volume with the shape and atoms relaxed, at 0 K", "program": "dft", "known_error": "In our tests of r²SCAN on nine mostly stiff crystals without moments, the gap's dE/d ln V was on average 1.0 eV from the measured one and its dE/dP 7 meV per GPa, though a soft crystal's error per GPa can be many times that."}, "notes": ["The remaining notes are on the crystal's structure and ground state.", "r²SCAN puts Cu's and Ag's filled d levels too high, so such a compound's gap is typically 0.8 to 1.5 eV too narrow, and can close."], "caution": "Some of these results are doubtful; see the notes after them.", "structure": {"cell": {"a": 4.804, "b": 6.23, "c": 6.906, "alpha": 75.17, "beta": 83.06, "gamma": 67.78}, "sites": [["Ag", "2i", 0.3355, 0.2907, 0.2975], ["Pd", "1a", 0, 0, 0], ["S", "2i", 0.3825, 0.3004, 0.7842], ["O", "2i", 0.2175, 0.549, 0.6911], ["O", "2i", 0.2296, 0.2196, 0.9794], ["O", "2i", 0.32, 0.7069, 0.1554], ["O", "2i", 0.4257, 0.1389, 0.653]], "relaxed_in": "r²SCAN", "starting_structure": "a guess, made by putting other elements into another crystal's structure, and relaxing or resizing it with learned potentials"}, "values": {"gap_slope_with_pressure_meV_per_GPa": -74.7, "gap_slope_with_log_volume_eV": 2.25, "least_direct_gap_slope_with_log_volume_eV": 0.61, "hydrostatic_bulk_modulus_GPa": 30.1}, "ground_state": {"method": "r²SCAN", "program": "dft", "energy_above_hull_meV_per_atom": 0, "band_gap_eV": 1.73, "magnetic_order": "none"}, "notes_on_the_results": {"notes": ["With 2% less and more volume (steps of 0.02 in ln V), and the shape and atoms relaxed, the pressure changes by +0.43 and −0.77 GPa, which is a bulk modulus of 30.1 GPa. Each 1% of volume changes a by 0.37%, b by −0.59% and c by 0.36%, and the angles too.", "The r²SCAN gap changes by −47 meV when squeezed and by +43 meV when stretched, so dE/d ln V is 2.25 eV and dE/dP is −74.7 meV per GPa.", "The least direct gap changes by −15 meV when squeezed and by +10 meV when stretched, so its dE/d ln V is 0.61 eV and its dE/dP is −20.3 meV per GPa.", "A slope of under 1 eV in the volume is within the method's error, so even its sign is unsure."]}, "run_times": {"this_property": ["r²SCAN relaxation in a fixed cell, 11 runs (13 atoms, 240 k-points): from 17 s (2 steps) to 39 s (6 steps) on 16 vCPUs (AMD EPYC), summing to 5.5 min.", "r²SCAN single point with band energies, 3 runs (13 atoms, 60 k-points, bands at 87 k-points): 8 to 10 s each on 16 vCPUs (AMD EPYC), summing to 27 s.", "Together these used 95 vCPU-minutes."]}}